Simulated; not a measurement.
{"formula": "Ni0.375Mg0.625WO4", "space_group": "P2/c", "property": "random alloy", "of": {"alloy": "Ni1-xMgxWO4", "x": 0.625}, "method": {"name": "r²SCAN+U (U = 2.4 eV on Ni and 3 eV on W) on a special quasirandom cell of 96 atoms, at 0 K and without the entropy of mixing; the gap is HSE06's without spin–orbit coupling, from that cell's highest filled level to its lowest empty one", "program": "The DFT code, and icet 4.0 for the arrangement", "known_error": "In our tests on 44 magnetic insulators of 3d metals, HSE06 missed the measured gap, mostly an edge of absorption, by 0.7 eV on average, and was usually too wide."}, "notes": ["The gap is that of one small arrangement, whose outermost levels may lie on a few atoms, so it can differ in a larger cell.", "In our tests two codes' mixing energies differed by up to 1.3 meV per atom, which here would be 0.03 eV in the interaction parameter.", "r²SCAN+U can choose the wrong magnetic order for an end member, or give one to a crystal that really has none.", "The distances are means over each shared site's 6 nearest atoms.", "The formation energy is relative to hcp Mg, Ni's fitted energy, W's fitted energy and O₂'s fitted energy."], "structure": {"cell": {"a": 4.659, "b": 5.676, "c": 4.925, "beta": 90.33}, "sites": [[{"Ni": 0.375, "Mg": 0.625}, "2e", 0, 0.1652, 0.25], ["W", "2f", 0.5, 0.6813, 0.25], ["O", "4g", 0.2424, 0.1229, 0.5985], ["O", "4g", 0.2832, 0.3921, 0.0657]], "relaxed_in": "r²SCAN+U", "starting_structure": "one between the relaxed NiWO4 and MgWO4, both begun in the structure of NiWO4, which is a measured one from the Crystallography Open Database"}, "values": {"band_gap_eV": 4.4, "mixing_energy_meV_per_atom": 0.6, "interaction_parameter_eV_per_shared_site": 0.014, "formation_energy_eV_per_atom": -2.354, "net_spin_moment_μB_per_atom": 0.0, "mean_sizes_of_spin_moments_in_atomic_spheres_μB": {"Ni": 1.71}, "density_g_per_cm3": 7.27, "volume_Å3_per_atom": 10.85, "volume_above_vegards_law_percent": 0.0, "mean_nearest_neighbour_distances_Å": {"Ni–O": 2.07, "Mg–O": 2.09}}, "ground_state": {"method": "r²SCAN+U", "program": "dft", "energy_above_hull_meV_per_atom": 1}, "notes_on_the_results": {"notes": ["The cell's spins were started in the antiferromagnetic order that was found for NiWO4. No other start was tried, so a lower state may exist, and a real alloy's spins may be disordered. The mixing energy is taken from each end member's own lowest state, which for MgWO4 has no moments.", "The search for the arrangement kept half of the Mg atoms on the sites of each direction of spin, as a random alloy has them on average. The cell is partly ordered, since its pairs' correlations miss a random alloy's by up to 0.56, so its mixing energy may differ from a random alloy's.", "The structure is the supercell's average, in NiWO4's symmetry, and the atoms lie up to 0.04 Å from its sites. A learned potential took the relaxation's first steps, and DFT finished it."]}, "run_times": {"this_property": ["r²SCAN+U single point, 15 runs: from 8 s (12 atoms, 72 k-points, light settings) to 84 s (24 atoms, 150 k-points, spin-polarised) on 4 vCPUs, summing to 5.2 min.", "r²SCAN+U single point, 7 runs (spin-polarised): from 7 s (24 atoms, 36 k-points, light settings) to 9.4 min (96 atoms, 4×4×4 k-mesh) on 16 vCPUs, summing to 10 min.", "r²SCAN+U relaxation (12 atoms, 72 k-points, spin-polarised, 7 steps): 41 s on 4 vCPUs (Intel Xeon Platinum 8488C).", "r²SCAN+U relaxation (96 atoms, 12 k-points, spin-polarised, 6 steps): 3.6 min on 16 vCPUs (Intel Xeon).", "r²SCAN+U single point with band energies, 3 runs (24 atoms, spin-polarised): from 61 s (150 k-points, bands at 26 k-points) to 69 s (24 k-points, bands at 15 k-points) on 4 vCPUs, summing to 3.3 min.", "r²SCAN+U single point with band energies, 3 runs (96 atoms, 4×4×4 k-mesh, spin-polarised): from 13 min (bands at 36 k-points) to 24 min (bands at 29 k-points) on 16 vCPUs (Intel Xeon), summing to 54 min.", "r²SCAN+U+SOC single point with band energies (24 atoms, 24 k-points, bands at 15 k-points): 99 s on 16 vCPUs (AMD EPYC).", "The learned potential PET-MAD, first guess at the structure, which DFT may not use (12 atoms): 8 s on 4 vCPUs (AMD EPYC).", "r²SCAN+U single point, 2 runs (12 atoms): 19 s (300 k-points) and 22 s (72 k-points, spin-polarised) on 4 vCPUs (Intel Xeon).", "r²SCAN+U relaxation (12 atoms, 72 k-points, 6 steps): 19 s on 4 vCPUs (Intel Xeon).", "r²SCAN+U single point with band energies (12 atoms, 300 k-points, bands at 163 k-points): 8 s on 16 vCPUs (Intel Xeon).", "r²SCAN+U single point with band energies, 2 runs (12 atoms, 300 k-points): 22 s (bands at 30 k-points) and 23 s (bands at 20 k-points) on 4 vCPUs (Intel Xeon).", "The learned potential PET-OMat, relaxations of the shaken end members, with the choice of their supercell (96 atoms): 32 s on 4 vCPUs (AMD EPYC).", "icet and the learned potential PET-OMat, search for a special quasirandom structure, and its relaxation to start DFT from, 2 runs (96 atoms): 28 to 41 s each on 4 vCPUs (AMD EPYC).", "HSE06 single point with band energies (96 atoms, 8 k-points, bands at 1 k-point, spin-polarised): 13 min on 32 vCPUs (Intel Xeon).", "Together these used 26 vCPU-hours.", "Of these, the runs added for a random alloy's supercell (methods run: r²SCAN+U, a learned potential, HSE06) used 26 vCPU-hours.", "A calculation may also rest on runs that weren't added for it.", "Its runs, timed or not, include those on its pure end members."]}}